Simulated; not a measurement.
{"formula": "Ba2BiCoO6", "space_group": "I4/mmm", "property": "relaxed structure and formation energy", "method": {"name": "r²SCAN", "program": "dft", "known_error": "On oxides and halides in our tests, it missed measured formation enthalpies by 0.07 eV per atom and volumes by 1% on average. Its competing phases and elements may have used any of our builds. Put on one zero, their energies agreed within 0.13 meV per atom in nine of ten, but about one magnetic run in fifty ended in another state."}, "notes": ["The values with spin–orbit coupling rest on a further run, with no atom moved and the spins started along c. All the others leave it out. In our tests on four compounds of Pb, formation energies lay 0.12 eV per atom below measured enthalpies on average without the coupling, and 0.03 below with it.", "The hull is built from a list of measured and predicted phases of these elements, in the same method. Most of those were relaxed by a learned potential and then loosely by DFT, which in a few left the potential's cell as it was.", "In our tests the cohesive energies of 22 transition metals missed by 0.4 eV per atom on average, and a compound carries its elements' errors in proportion.", "Without spin–orbit coupling, which lowers free atoms of Tl, Pb, Bi and Po, the cohesive energy is too high.", "A label such as O1 counts that element's sites, in the structure's order.", "Our list of phases has no other structure of this formula, so none was compared.", "Its two gaps alone don't show whether spin–orbit coupling has inverted the bands.", "Without a U, r²SCAN can turn an insulating oxide or halide with moments into a metal.", "r²SCAN can give a metal moments that are too large, or that the real one lacks, and can choose the wrong order."], "caution": "Some of these results are doubtful; see the notes after them.", "structure": {"cell": {"a": 5.927, "c": 8.054}, "sites": [["Ba", "4d", 0, 0.5, 0.25], ["Bi", "2a", 0, 0, 0], ["Co", "2b", 0, 0, 0.5], ["O", "4e", 0, 0, 0.2712], ["O", "8h", 0.2495, 0.2495, 0]], "relaxed_in": "r²SCAN", "before_relaxation": {"source": "a calculated one from the Alexandria database", "space_group": "I4/m", "cell": {"a": 6.031, "c": 8.168}, "sites": [["Ba", "4d", 0, 0.5, 0.25], ["Bi", "2a", 0, 0, 0], ["Co", "2b", 0, 0, 0.5], ["O", "4e", 0, 0, 0.2722], ["O", "8h", 0.2275, 0.269, 0]]}}, "values": {"formation_energy_eV_per_atom": -1.953, "energy_above_hull_meV_per_atom": 70, "cohesive_energy_eV_per_atom": 4.77, "band_gap_eV": 0.0, "states_at_fermi_level_per_eV_per_atom": 0.005, "unenhanced_sommerfeld_coefficient_mJ_per_K2_per_mol_of_atoms": 0.012, "density_g_per_cm3": 7.49, "volume_Å3_per_atom": 14.15, "magnetic_order": "antiferromagnetic", "kind_of_order_is_decided_in_this_method": true, "net_moment_μB_per_formula_unit": 0.0, "formation_energy_with_spin_orbit_eV_per_atom": -1.908, "band_gap_with_spin_orbit_eV": 0.07, "dimensions_of_bonding": 3, "is_polar": false, "nearest_neighbours_Å": {"Co–O": 1.84, "Bi–O": 2.09, "Ba–O": 2.91}, "neighbours": {"Ba": "12 O (8 at 2.91 and 4 at 2.97 Å) [BaO₁₂ cuboctahedron]", "Bi": "6 O (4 at 2.09 and 2 at 2.18 Å) [BiO₆ octahedron]", "Co": "6 O (2 at 1.84 and 4 at 2.10 Å, the nearest two 180° apart) [CoO₆ octahedron, uneven bonds]", "O1": "1 Co at 1.84 Å, 1 Bi at 2.18 Å (Co–O–Bi 180°) and 4 Ba at 2.97 Å", "O2": "1 Bi at 2.09 Å, 1 Co at 2.10 Å (Bi–O–Co 180°) and 4 Ba at 2.91 Å"}, "shortest_distances_of_other_pairs_Å": {"Ba–Bi": 3.58, "Ba–Co": 3.58}, "lowest_mixture_of_other_formulas": [{"formula": "BaBiO3", "space_group": "C2/m", "share_of_atoms": 0.5, "formation_energy_eV_per_atom": -1.995, "structure_is_from": "the Materials Project"}, {"formula": "BaCoO3", "space_group": "P6_3/mmc", "share_of_atoms": 0.5, "formation_energy_eV_per_atom": -2.052, "structure_is_from": "the Materials Project"}], "energy_above_that_mixture_meV_per_atom": 70}, "notes_on_the_results": {"notes": ["DFT reaches this structure both by itself and after a learned potential has taken the relaxation's first steps. No distortion of lower symmetry was looked for, except any that an order of spins or orbitals brings, so the crystal may be unstable against one.", "The states at the Fermi level are averaged over about 0.1 eV. The mesh of k-points doesn't resolve so few, so they and the Sommerfeld coefficient are only rough.", "The crystal's relaxation began in space group I4/m with 10 atoms in the primitive cell, and ended within 0.03 Å of the higher symmetry of space group I4/mmm.", "Through its 12 O, Ba shares faces with 6 Ba, 4 Bi and 4 Co, and corners with 12 Ba. Through its 6 O, Bi shares faces with 8 Ba, and corners with 6 Co. Through its 6 O, Co shares faces with 8 Ba, and corners with 6 Bi.", "The formation energy is relative to bcc Ba, rhombohedral Bi, ferromagnetic fcc Co (lower in r²SCAN than its usual form) and O₂ molecules.", "In its magnetic order, a distortion strains the crystal by up to 0.3%, which is averaged out in the structure that is given.", "Any gap is under 0.05 eV, as the valence and conduction bands touch or nearly do."]}, "run_times": {"relaxation_and_ground_state": ["The learned potential PET-OMat, first guess at the structure, which DFT may not use (10 atoms): 10 s on 4 vCPUs (AMD EPYC).", "r²SCAN single point, 5 runs (10 atoms): from 8 s (192 k-points, light settings) to 20 s (6×6×6 k-mesh, spin-polarised, light settings) on 4 vCPUs (Intel Xeon), summing to 69 s.", "r²SCAN single point, 5 runs (20 atoms, spin-polarised, light settings): from 9 s (96 k-points) to 14 s (108 k-points) on 16 vCPUs, summing to 59 s.", "r²SCAN relaxation, 8 runs: from 9 s (10 atoms, 5×5×5 k-mesh, spin-polarised, 5 steps) to 79 s (20 atoms, 288 k-points, spin-polarised, 3 steps) on 16 vCPUs, summing to 3.3 min.", "r²SCAN single point with band energies, 3 runs (20 atoms, 150 k-points, spin-polarised): from 13 s (bands at 30 k-points) to 23 s (bands at 150 k-points) on 16 vCPUs (AMD EPYC), summing to 49 s.", "r²SCAN single point with density of states (20 atoms, 75 k-points, 600-point k-mesh for the density of states, spin-polarised): 38 s on 16 vCPUs (AMD EPYC).", "r²SCAN+SOC single point with density of states (20 atoms, 75 k-points, 600-point k-mesh for the density of states): 5.3 min on 16 vCPUs (AMD EPYC).", "r²SCAN+SOC single point with band energies, 2 runs (20 atoms, 75 k-points): 31 s (with a search for the band edges over many further k-points) and 82 s (bands at 11 k-points) on 16 vCPUs.", "Together these used 3.5 vCPU-hours."]}}